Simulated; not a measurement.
{"material": "amorphous Hf₀.₈Mg₀.₂O₁.₈ on monolayer MoSe₂", "family": "amorphous insulators on monolayer channels", "design": {"channel": "MoSe2", "host": "Hf", "guest": "Mg", "share": 0.2, "nitrogen": 0}, "what": "one cell of amorphous Hf₀.₈Mg₀.₂O₁.₈", "formula": "Hf28Mg7O63", "method": "Quenched from the melt with the learned potential PET-MAD, which also gave the vibrations, and relaxed with its cell in r²SCAN (our DFT code). The gap with vibrations is from one snapshot, so its difference from the gap at rest is noisy. A gap is at Γ. It passes over one filled level for every 20 anions, and up to as many empty ones that are spread over fewer than ten atoms. The optical permittivity is from r²SCAN in VASP.", "check_against_measurements": {"summary": "This method failed its check, against 20 barriers for holes by photoemission on MoS₂ and WS₂ of one or more layers. A change of insulator was 1.31 eV off (root mean square), where 0.5 was allowed and predicting no change gives 1.28. The values were 1.0 eV off, and the worst, one each of TiO₂ and ZnO, 2.5 eV. Three changes of channel on silica were 0.95 eV off, against 0.57. Six conduction edges by internal photoemission were from 0.4 eV too low to 1.4 eV too high. These figures are from before hydrogen was tethered to the anions in the melt. The channel's gap, which the barrier for electrons subtracts, is unchecked, as are the density, the permittivity and the bonds.", "properties": {}}, "caveats": ["By our own rule, a cell is partly crystallised if its cations' strongest Bragg peak is over half a perfect crystal's. Glassy ones have 0.15 to 0.4 of it, and some lie between.", "The hybrid's gaps of these glasses can miss those of real films by about 2 eV either way. Silica's is 9.9 eV against a measured 8.9 (Afanas'ev and Stesmans, 2000)."], "quench_ps": 13.8, "partly_crystallised": false, "density_g_cm3": 7.999, "optical_permittivity_zz": 3.808, "gap_ev": {"r2scan": 4.66, "hse06": 5.727, "dielectric_dependent_pbe0": 6.595, "dielectric_dependent_pbe0_with_vibrations": 6.156}, "cations": {"Hf": {"anions_around": 6.071, "median_bond_angstrom": 2.085}, "Mg": {"anions_around": 4.714, "median_bond_angstrom": 2.033}}, "largest_force_left_ev_angstrom": 0.033, "structure_from_learned_potential": {"lattice_angstrom": [[10.847, 0.0, 0.0], [0.0, 10.847, 0.0], [0.0, 0.0, 10.847]], "sites_fractional": [["O", 0.3748, 0.4778, 0.8695], ["Hf", 0.2266, 0.7921, 0.8044], ["Hf", 0.8865, 0.2594, 0.5604], ["Hf", 0.1933, 0.3169, 0.485], ["O", 0.0866, 0.0455, 0.2837], ["O", 0.5687, 0.3852, 0.3838], ["O", 0.5323, 0.7071, 0.306], ["Hf", 0.6299, 0.0954, 0.164], ["Hf", 0.9529, 0.1781, 0.283], ["Mg", 0.6719, 0.8649, 0.9586], ["O", 0.653, 0.5004, 0.8434], ["O", 0.7317, 0.2946, 0.649], ["Hf", 0.0851, 0.478, 0.7484], ["Hf", 0.3225, 0.5273, 0.048], ["O", 0.7607, 0.6149, 0.3254], ["O", 0.504, 0.2732, 0.6251], ["O", 0.8498, 0.6937, 0.9449], ["O", 0.4689, 0.6536, 0.9849], ["Hf", 0.44, 0.3267, 0.2389], ["O", 0.8803, 0.3561, 0.2361], ["Hf", 0.8719, 0.1373, 0.9685], ["Hf", 0.6807, 0.8121, 0.3333], ["O", 0.0334, 0.3098, 0.6719], ["O", 0.6957, 0.5946, 0.6051], ["O", 0.4737, 0.0251, 0.752], ["Mg", 0.1971, 0.9716, 0.5347], ["O", 0.3967, 0.7503, 0.7146], ["O", 0.8232, 0.1223, 0.1496], ["O", 0.2663, 0.0867, 0.0587], ["Hf", 0.1891, 0.2422, 0.9984], ["O", 0.2389, 0.4068, 0.6544], ["O", 0.0267, 0.2935, 0.4206], ["Hf", 0.9957, 0.8466, 0.3479], ["O", 0.2258, 0.4908, 0.426], ["O", 0.6269, 0.2964, 0.1517], ["O", 0.3526, 0.9093, 0.1944], ["Hf", 0.1603, 0.6109, 0.2978], ["O", 0.8596, 0.3524, 0.9852], ["O", 0.3202, 0.981, 0.4124], ["O", 0.2706, 0.1974, 0.827], ["O", 0.6653, 0.7816, 0.1227], ["Hf", 0.1098, 0.1262, 0.7285], ["O", 0.0252, 0.9321, 0.5055], ["O", 0.5681, 0.0125, 0.0122], ["O", 0.826, 0.9656, 0.9394], ["Hf", 0.4137, 0.0634, 0.922], ["O", 0.4575, 0.1424, 0.2157], ["O", 0.9781, 0.592, 0.1739], ["Hf", 0.3922, 0.3355, 0.7529], ["O", 0.9302, 0.5458, 0.673], ["O", 0.7126, 0.5225, 0.1073], ["Mg", 0.6233, 0.1592, 0.7273], ["O", 0.1051, 0.4162, 0.9283], ["O", 0.3084, 0.6741, 0.1901], ["O", 0.465, 0.4916, 0.1696], ["O", 0.1187, 0.7969, 0.2247], ["O", 0.691, 0.994, 0.6511], ["O", 0.1705, 0.6391, 0.7091], ["Hf", 0.7222, 0.4355, 0.2779], ["O", 0.8898, 0.8041, 0.7212], ["O", 0.6391, 0.9834, 0.2992], ["O", 0.7241, 0.1974, 0.885], ["O", 0.2659, 0.7206, 0.4428], ["O", 0.1731, 0.4777, 0.1646], ["Hf", 0.8519, 0.6057, 0.5052], ["Hf", 0.5447, 0.8775, 0.6669], ["Hf", 0.8234, 0.6791, 0.1214], ["Mg", 0.7865, 0.645, 0.7747], ["O", 0.3437, 0.8913, 0.9263], ["Hf", 0.279, 0.0718, 0.2585], ["Mg", 0.9401, 0.8394, 0.89], ["O", 0.5039, 0.2517, 0.8839], ["Hf", 0.9955, 0.4262, 0.0975], ["O", 0.1743, 0.9488, 0.7133], ["Hf", 0.2352, 0.8169, 0.0751], ["O", 0.855, 0.835, 0.2355], ["Hf", 0.6159, 0.4186, 0.5677], ["O", 0.3332, 0.3277, 0.0758], ["O", 0.9316, 0.1005, 0.6723], ["Hf", 0.3909, 0.8126, 0.3552], ["O", 0.0449, 0.1474, 0.9034], ["O", 0.2292, 0.6681, 0.9591], ["O", 0.105, 0.8582, 0.9425], ["O", 0.2918, 0.254, 0.3382], ["O", 0.4639, 0.5063, 0.6489], ["O", 0.8121, 0.8051, 0.4738], ["Mg", 0.2978, 0.5911, 0.5762], ["O", 0.0595, 0.2488, 0.1306], ["O", 0.5332, 0.8455, 0.4872], ["O", 0.0113, 0.6689, 0.4119], ["Hf", 0.8627, 0.9356, 0.6074], ["Hf", 0.6746, 0.3625, 0.964], ["Hf", 0.5035, 0.6152, 0.8128], ["O", 0.2039, 0.1516, 0.5717], ["O", 0.8022, 0.4236, 0.4635], ["O", 0.848, 0.1341, 0.429], ["O", 0.6282, 0.7685, 0.8002], ["Mg", 0.5474, 0.6467, 0.1405]]}, "structure_after_r2scan": {"lattice_angstrom": [[11.022, -0.197, -0.163], [-0.197, 10.817, 0.152], [-0.163, 0.152, 10.761]], "sites_fractional": [["O", 0.3688, 0.4804, 0.8725], ["Hf", 0.2254, 0.7882, 0.805], ["Hf", 0.8875, 0.2589, 0.5536], ["Hf", 0.1924, 0.3133, 0.4855], ["O", 0.0843, 0.0441, 0.2823], ["O", 0.5761, 0.3853, 0.3885], ["O", 0.5353, 0.7143, 0.306], ["Hf", 0.626, 0.0987, 0.1704], ["Hf", 0.9512, 0.173, 0.2799], ["Mg", 0.6707, 0.8746, 0.959], ["O", 0.6454, 0.5001, 0.8426], ["O", 0.7365, 0.2926, 0.6402], ["Hf", 0.0901, 0.4738, 0.7439], ["Hf", 0.3178, 0.528, 0.0525], ["O", 0.7623, 0.6138, 0.3181], ["O", 0.5081, 0.2782, 0.6409], ["O", 0.8539, 0.6909, 0.9401], ["O", 0.4661, 0.6562, 0.9886], ["Hf", 0.4416, 0.3249, 0.2454], ["O", 0.8815, 0.3518, 0.2324], ["Hf", 0.8684, 0.1428, 0.9664], ["Hf", 0.6915, 0.8094, 0.3161], ["O", 0.0394, 0.3086, 0.6606], ["O", 0.7062, 0.5914, 0.6025], ["O", 0.4813, 0.0331, 0.7625], ["Mg", 0.1944, 0.9731, 0.5374], ["O", 0.3951, 0.7555, 0.7255], ["O", 0.8155, 0.1206, 0.1464], ["O", 0.2586, 0.0831, 0.0616], ["Hf", 0.1841, 0.2383, 0.9987], ["O", 0.2445, 0.4036, 0.6555], ["O", 0.0287, 0.2836, 0.4151], ["Hf", 0.0021, 0.8506, 0.3422], ["O", 0.2177, 0.4884, 0.4267], ["O", 0.6268, 0.2978, 0.1587], ["O", 0.3538, 0.9128, 0.1979], ["Hf", 0.1579, 0.6125, 0.2969], ["O", 0.8567, 0.3559, 0.9794], ["O", 0.3133, 0.9756, 0.4157], ["O", 0.2709, 0.1968, 0.8318], ["O", 0.6716, 0.7778, 0.1175], ["Hf", 0.1086, 0.1211, 0.7285], ["O", 0.0227, 0.9342, 0.5033], ["O", 0.567, 0.0132, 0.0199], ["O", 0.8269, 0.9689, 0.9348], ["Hf", 0.4135, 0.0675, 0.9279], ["O", 0.4557, 0.1413, 0.2184], ["O", 0.9765, 0.5886, 0.1729], ["Hf", 0.3938, 0.3391, 0.761], ["O", 0.9387, 0.544, 0.6699], ["O", 0.7111, 0.5195, 0.104], ["Mg", 0.6298, 0.1576, 0.7207], ["O", 0.1055, 0.4146, 0.9264], ["O", 0.3045, 0.6737, 0.1895], ["O", 0.4601, 0.4928, 0.1769], ["O", 0.1231, 0.8004, 0.2246], ["O", 0.6915, 0.9957, 0.6474], ["O", 0.1764, 0.6357, 0.7042], ["Hf", 0.7298, 0.4311, 0.2789], ["O", 0.884, 0.8077, 0.7144], ["O", 0.6404, 0.9795, 0.3035], ["O", 0.7174, 0.1979, 0.8843], ["O", 0.2711, 0.7134, 0.4396], ["O", 0.1681, 0.4774, 0.1657], ["Hf", 0.8599, 0.6071, 0.5037], ["Hf", 0.5412, 0.8851, 0.6744], ["Hf", 0.8271, 0.6756, 0.1158], ["Mg", 0.7822, 0.6491, 0.7719], ["O", 0.3405, 0.896, 0.9273], ["Hf", 0.2786, 0.07, 0.2609], ["Mg", 0.9383, 0.8454, 0.8849], ["O", 0.4997, 0.2604, 0.9065], ["Hf", 0.9953, 0.425, 0.0937], ["O", 0.1693, 0.9465, 0.7157], ["Hf", 0.2357, 0.8194, 0.0752], ["O", 0.8635, 0.835, 0.2246], ["Hf", 0.6176, 0.4217, 0.5728], ["O", 0.3234, 0.3273, 0.0859], ["O", 0.9335, 0.0986, 0.6655], ["Hf", 0.3961, 0.8136, 0.3598], ["O", 0.0393, 0.1489, 0.8981], ["O", 0.2275, 0.6683, 0.9592], ["O", 0.104, 0.8531, 0.9401], ["O", 0.2965, 0.2512, 0.3457], ["O", 0.4668, 0.5104, 0.6502], ["O", 0.8145, 0.804, 0.464], ["Mg", 0.2996, 0.5858, 0.5757], ["O", 0.0503, 0.2437, 0.1235], ["O", 0.5184, 0.8469, 0.5011], ["O", 0.0146, 0.6718, 0.4107], ["Hf", 0.8567, 0.9383, 0.5948], ["Hf", 0.6711, 0.3621, 0.9656], ["Hf", 0.4993, 0.6189, 0.8177], ["O", 0.2083, 0.1499, 0.5772], ["O", 0.8165, 0.4256, 0.4589], ["O", 0.8433, 0.1302, 0.4253], ["O", 0.6287, 0.7702, 0.8019], ["Mg", 0.5504, 0.6436, 0.1435]]}, "run_times": ["r²SCAN and HSE06 on the channel in our DFT code, 2 runs (3 to 12 atoms): 10 to 58 s each on 16 vCPUs (AMD EPYC).", "melt, quench and vibrations of the glass with PET-MAD, 6 runs (98 atoms): 1,162 to 2,651 s each on 4 vCPUs (AMD EPYC, Intel Xeon).", "r²SCAN relaxation of the glass in our DFT code, 6 runs (98 atoms): 187 to 298 s each on 16 vCPUs (AMD EPYC).", "levels of the glass in our DFT code, once with HSE06 and twice with dielectric-dependent PBE0, 6 runs (98 atoms): 358 to 426 s each on 16 vCPUs (AMD EPYC).", "melt and quench of the film with PET-MAD, 16 runs (138 atoms): 1,072 to 2,748 s each on 4 vCPUs (AMD EPYC, Intel Xeon).", "relaxation of the sheet on the film with PET-MAD and D3, 16 runs (174 atoms): 331 to 861 s each on 4 vCPUs (AMD EPYC, Intel Xeon).", "r²SCAN+rVV10 relaxation of the stack in our DFT code, 16 runs (174 atoms): 94 to 286 s each on 16 vCPUs (AMD EPYC, Intel Xeon)."]}